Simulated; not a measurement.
{"formula": "Na3Er3ZrS8", "space_group": "R-3m", "property": "band gap", "method": {"name": "HSE06, without phonons or spin–orbit coupling", "program": "our DFT code", "known_error": "In our tests on six semiconductors with 4f electrons in the core, HSE06's gap was narrower than the measured one, mostly an edge of absorption, by 0.35 eV on average and by up to 0.6."}, "notes": ["Real 4f levels can lie within the gap, and absorb light below it.", "The remaining notes are on the crystal's structure and ground state.", "Er is calculated as trivalent, with its 4f electrons held in the core, so their moment and levels are left out. Its PAW file is pslibrary's, regenerated with an added f projector that was set by agreement with VASP."], "values": {"band_gap_eV": 2.75, "gap_type": "direct", "valence_top_at": "Γ", "conduction_bottom_at": "Γ", "least_direct_gap_eV": 2.75}, "structure": {"cell": {"a": 7.77, "c": 19.97}, "sites": [["Na", "9d", 0.5, 0, 0.5], ["Er", "9e", 0.5, 0, 0], ["Zr", "3a", 0, 0, 0], ["S", "6c", 0, 0, 0.2579], ["S", "18h", 0.1598, 0.8402, 0.0727]], "relaxed_in": "r²SCAN", "starting_structure": "a calculated one from the Alexandria database"}, "ground_state": {"method": "r²SCAN", "program": "our DFT code", "energy_above_hull_meV_per_atom": 0, "band_gap_eV": 2.2, "magnetic_order_without_4f_moments": "none"}, "run_times": {"this_property": ["Our DFT code, HSE06 single point with band energies (15 atoms, 3×3×3 k-mesh, bands at 3 k-points): 39 s on 16 vCPUs (AMD EPYC)."]}}